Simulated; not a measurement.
{"subject": "Diffusion of one Ru adatom on Ge(100)-(2×1), with one H on each dimer atom", "series": ["Adatoms on Ge(100)-(2×1), with one H on each dimer atom, in which the adatom changes"], "substrate": "The cell has Ge₅₆H₂₄ and one adatom, in 11.31 × 11.31 Å at 90°, and is 26.2 Å high. The slab was cut from the bulk crystal, with 7 atomic layers and an H-capped back. The lowest 2 layers and their H are held. Its lattice constants are r²SCAN+rVV10's. The clean slab was relaxed in each semilocal method, also from one random shake, which found nothing lower by over 0.02 eV.", "method": {"r²SCAN+rVV10": "Plane-wave PAW in the DFT code, with a cutoff of 510 eV (the middle of a smooth one), 2 × 2 k-points shifted off Γ, Gaussian smearing of 0.01 eV extrapolated to zero, and a dipole correction. Spin is collinear, with a free moment. Each site and saddle is converged to 0.03 eV/Å on DFT's own forces, and each saddle's DFT curvature along its path is negative or nearly zero, unless a doubt says otherwise. Forces had an SCF tolerance of 1e-6 eV an atom, which is looser than the default. Each energy had the default, and the program's search for lower electronic states.", "rev-vdW-DF2": "Converged in the same way in the same cell, with a cutoff of 510 eV. Its points began at r²SCAN+rVV10's, and it had no search of its own for other sites or paths.", "PBEsol": "Converged in the same way in the same cell, with a cutoff of 510 eV. Its points began at r²SCAN+rVV10's, and it had no search of its own for other sites or paths.", "HSE06+D3(BJ)": "Single points on r²SCAN+rVV10's structures, at 510 eV, with the search for lower electronic states. D3 has its published weights, under which its coefficients can jump along a path, so the barriers are HSE06's without it. Only each route's highest saddle was repeated.", "search": "The learned potential PET-MAD-S v1.6.0, corrected to this case's 939 r²SCAN+rVV10 points, proposed the structures. From 16 unlike places it found 36 sites and traced 163 paths between sites. Exchange with the surface's atoms isn't covered. Every energy here is DFT's, but which sites a saddle joins, and the stability of each point in other directions, rest on that corrected potential. Two uncorrected potentials also relaxed starts on and between the surface's caps. DFT tried 3 proposals of theirs, which gave no site under the lowest until then. Routes that stop at a minimum beneath the surface weren't sought.", "left_out": "The energies have no zero-point or thermal part, and no spin–orbit coupling. The cell is neutral, and the surface has no defects but those named."}, "known_errors": ["Against 87 measured barriers on flat faces, mostly of metals, r²SCAN+rVV10's median error is 26% (0.08 eV), more often too high than too low, which misses our mark of 20%. Between cases that share an adatom or a substrate and differ by over 0.1 eV, it has the right order in 169 of 186 pairs, with a mean error of 47% of the mean difference. The measurements have errors too, and those of different laboratories sometimes differ severalfold. Only 9 of them aren't on metals (Ge(001), Si(001), TiO2(110), graphene), and there the median error is 31% (0.09 eV), or 26% in PBEsol.", "Against 26 measured adsorption energies of metal atoms, nearly all on metals, r²SCAN+rVV10's median error is 26% (0.53 eV; always guessing the measured median gives 15%), and it binds too strongly in 21. That misses our mark of 10%.", "A harder search from other starts, begun on another potential, was made for 19 random cases of this sort (4 slower ones, on the less symmetric faces above all, had not ended, and may do worse). It changed 1 of 18 barriers by over 0.03 eV (+0.12 eV), and 3 more had a value in only one of the searches. Rearranged structures are only met by chance, and it met one over 0.1 eV below the usual search's lowest in 4 of those cases. In one its lowest site was 0.1 eV (3%) lower.", "Thicker or wider slabs of this sort weren't tried with an adatom."], "meanings": "An adsorption energy is from the clean slab and the free atom, and is negative where the atom binds. A barrier for hopping is the highest saddle on the lowest route that was found from the adatom's lowest site to a copy of it, less that site's energy. A structure counts as rearranged, and not as a site, if an atom of the slab has left its place, or if the adatom lies over 2 Å below where it would touch the slab from above (by covalent radii). Hydrogen isn't counted in that height, and at a site the hydrogens may have turned, and one may have left its atom, by up to 4.2 Å.", "doubts": ["Some of these results are doubtful; see the notes after them."], "energies_eV": {"barrier for hopping, in the easiest direction": {"r²SCAN+rVV10": 0.855, "HSE06": 0.8}, "barrier for hopping, in any other direction": {"r²SCAN+rVV10": 1.374, "HSE06": 1.284}, "adsorption energy": {"r²SCAN+rVV10": -4.193, "rev-vdW-DF2": -4.928, "PBEsol": -5.454, "HSE06+D3(BJ)": -3.629}, "adsorption energy in a structure with a surface bond to H opened": {"r²SCAN+rVV10": -2.915, "rev-vdW-DF2": -3.463, "PBEsol": -3.936}, "adsorption energy in the rearranged structure": {"r²SCAN+rVV10": -4.297}}, "not_found": ["rev-vdW-DF2 lacks a value where it didn't converge on such a point near the leading method's.", "PBEsol lacks a value where a point relaxed away to another place.", "PBEsol lacks a value where it didn't converge on such a point near the leading method's."], "agreement_between_methods": ["The barrier for hopping spans 0.055 eV among these 2 methods, or 7% of their mean size.", "The adsorption energy spans 1.825 eV among these 4 methods, or 40% of their mean size.", "The adsorption energy in a structure with a surface bond to H opened spans 1.021 eV among these 3 methods, or 30% of their mean size.", "They agree on the sign of each energy that more than one of them gives."], "routes_in_r²SCAN+rVV10": {"barrier for hopping, in the easiest direction": "The route runs along the dimer rows. On the corrected potential the route has 3 moves, of 0.3, 3.9 and 0.3 Å, and advances by (2.8, 2.8) Å.", "barrier for hopping, in any other direction": "The route runs across the dimer rows. On the corrected potential the route has 19 moves, of 0.1, 0.2, 0.1, 0.2, 0.1, 0.8, 1.1, 0.3, 2.2, 0.6, 2.2, 0.3, 1.1, 0.8, 0.1, 0.2, 0.1, 0.2 and 0.1 Å, and advances by (-5.7, 5.7) Å. A move of under 0.3 Å is the surface's own rearrangement, such as a dimer's flip."}, "sites_and_saddles_in_r²SCAN+rVV10": {"lowest site": {"nearest_neighbours_A": "1 Ge at 2.27, 4 Ge at 2.50", "height_over_the_clean_slab's_outermost_atom_A": -1.86, "most_displaced_atom_of_the_slab": "Ge, by 1.29 Å, with its neighbours 2 Ge at 2.41, 1 Ge at 2.46, 1 Ru at 2.85 Å", "adatom's_Bader_charge_e": -0.36, "adatom's_Hirshfeld_moment_muB": 0.0, "highest_filled_and_lowest_empty_level_at_the_sampled_k_points_from_the_vacuum_eV": {"r²SCAN+rVV10": [-4.95, -3.91], "HSE06+D3(BJ)": [-5.15, -3.66]}, "atoms_around_the_adatom_A": "Ru 0.00 0.00 0.00; Ge 0.00 0.00 -2.27; Ge -2.44 -0.32 0.45; Ge 0.32 2.44 0.45; Ge -0.32 -2.44 0.45; Ge 2.44 0.32 0.45; Ge 2.01 -2.01 0.00; Ge -2.01 2.02 0.00; H -2.70 -0.54 1.95; H -0.54 -2.71 1.95; H 0.54 2.70 1.96; H 2.71 0.54 1.96"}, "saddle of the hop in the easiest direction": {"energy_over_the_lowest_site_eV": 0.855, "nearest_neighbours_A": "1 H at 1.60, 1 Ge at 2.30, 1 Ge at 2.41, 1 Ge at 2.43", "height_over_the_clean_slab's_outermost_atom_A": -1.45, "most_displaced_atom_of_the_slab": "Ge, by 1.51 Å, with its neighbours 1 Ru at 2.30 Å", "adatom's_Bader_charge_e": -0.17, "adatom's_Hirshfeld_moment_muB": 1.07, "cell's_moment_muB": 2.0, "highest_filled_and_lowest_empty_level_at_the_sampled_k_points_from_the_vacuum_eV": {"r²SCAN+rVV10": [-4.77, -4.57], "HSE06+D3(BJ)": [-4.94, -4.36]}, "adatom's_rough_share_of_the_motion_along_the_path": 0.43, "atoms_around_the_adatom_A": "Ru 0.00 0.00 0.00; H 0.02 -0.10 1.60; Ge -2.03 0.76 0.75; Ge 0.93 -2.22 0.16; Ge -0.10 2.03 -1.32; Ge 2.60 -0.92 -1.17; Ge 1.21 0.43 -2.72; Ge -2.67 -0.93 -1.12; Ge 1.82 2.80 0.00; H 1.56 -2.88 1.40; Ge 3.56 1.00 0.02; H 1.44 3.22 1.43; Ge -1.47 -2.33 -2.75; Ge -0.17 -3.79 -1.29"}, "saddle of the hop in another direction": {"energy_over_the_lowest_site_eV": 1.374, "nearest_neighbours_A": "1 H at 1.62, 1 Ge at 2.43, 1 Ge at 2.46, 1 Ge at 2.51, 1 Ge at 2.58", "height_over_the_clean_slab's_outermost_atom_A": -1.75, "most_displaced_atom_of_the_slab": "H, by 2.62 Å, with its neighbours 1 Ru at 1.62 Å", "adatom's_Bader_charge_e": 0.05, "adatom's_Hirshfeld_moment_muB": 1.35, "cell's_moment_muB": 2.0, "highest_filled_and_lowest_empty_level_at_the_sampled_k_points_from_the_vacuum_eV": {"r²SCAN+rVV10": [-4.79, -4.3], "HSE06+D3(BJ)": [-4.93, -3.87]}, "adatom's_rough_share_of_the_motion_along_the_path": 0.45, "atoms_around_the_adatom_A": "Ru 0.00 0.00 0.00; H -1.31 -0.78 0.54; Ge 2.02 -0.81 -1.10; Ge 0.32 0.68 -2.35; Ge 0.63 -2.39 0.39; Ge -1.12 2.22 -0.70; Ge -3.12 1.27 0.42; H -2.90 0.85 1.88; H 3.26 0.52 1.74; Ge 3.74 0.18 0.32; Ge -1.03 -3.56 -0.97; Ge -2.53 -2.09 -2.25; Ge -1.12 -0.73 -3.75; Ge -3.99 -0.57 -0.95"}, "rearranged structure": {"energy_over_the_lowest_site_eV": -0.104, "place": "beneath the surface", "nearest_neighbours_A": "2 H at 1.58, 2 Ge at 2.45, 2 Ge at 2.76, 2 Ge at 2.78", "height_over_the_clean_slab's_outermost_atom_A": -1.87, "most_displaced_atom_of_the_slab": "H, by 2.10 Å, with its neighbours 1 Ru at 1.58 Å", "adatom's_Bader_charge_e": -0.13, "adatom's_Hirshfeld_moment_muB": 0.0, "highest_filled_and_lowest_empty_level_at_the_sampled_k_points_from_the_vacuum_eV": {"r²SCAN+rVV10": [-4.82, -4.39]}, "atoms_around_the_adatom_A": "Ru 0.00 0.00 0.00; H 0.67 0.69 1.25; H -0.67 -0.69 1.25; Ge 1.56 -1.59 1.01; Ge -1.56 1.59 1.02; Ge 2.66 -0.01 -0.74; Ge -2.66 0.01 -0.74; Ge 0.01 -2.67 -0.75; Ge -0.01 2.67 -0.75; Ge 1.36 1.37 -2.35; Ge -1.36 -1.37 -2.35; Ge 0.00 0.00 -3.80; Ge 3.68 1.92 0.42; Ge -3.68 -1.92 0.42; Ge 1.92 3.68 0.42; Ge -1.92 -3.68 0.42"}, "structure with a surface bond to H opened": {"found": "Apart from the search, by a relaxation that began with the atom inside such a bond. Here one Ge–H bond has gone from 1.54 to 3.08 Å, with that H 1.56 Å from the adatom, and one Ge–H bond has gone from 1.54 to 2.27 Å, with that H 1.62 Å from the adatom. Any other method relaxed this structure.", "nearest_neighbours_A": "1 H at 1.56, 1 H at 1.62, 1 Ge at 2.30, 1 Ge at 2.42", "height_over_the_clean_slab's_outermost_atom_A": 0.51, "most_displaced_atom_of_the_slab": "H, by 2.85 Å, with its neighbours 1 Ru at 1.56 Å", "adatom's_Hirshfeld_moment_muB": 1.12, "atoms_around_the_adatom_A": "Ru 0.00 0.00 0.00; H 1.39 0.70 -0.10; H 0.36 -1.58 0.11; Ge 0.83 -0.82 -1.98; Ge -1.12 1.14 -1.82; Ge -0.16 -2.68 -3.21; Ge 2.70 0.18 -3.20"}}, "clean_surface": {"band_edges_on_a_Γ_centred_2x2_mesh_from_the_vacuum_eV": {"r²SCAN+rVV10": [-4.9, -3.54], "HSE06+D3(BJ)": [-5.07, -3.34]}, "the_same_at_the_k_points_of_the_adatom's_runs,_which_can_miss_the_edges": {"r²SCAN+rVV10": [-4.93, -3.54], "HSE06+D3(BJ)": [-5.11, -3.32]}}, "free_atom": {"moment_muB": {"r²SCAN+rVV10": 4.0, "rev-vdW-DF2": 4.0, "PBEsol": 4.0, "HSE06+D3(BJ)": 4.0}}, "notes_on_the_results": {"doubts": ["The search's lowest site opens no bond of the surface's caps. A separate start, with the atom inside one of the surface's bonds to H, ended with 2 such bonds open, 1.28 eV higher in r²SCAN+rVV10. That is only a local minimum, and the search itself converged a lower one with such a bond open, 0.10 eV under its lowest site.", "The search in r²SCAN+rVV10 ended with a site or path that DFT hadn't converged and that might change a barrier.", "r²SCAN+rVV10 converged on a lower saddle than the one given, which the search's last paths don't include, so it may have missed a lower route.", "The search met a structure in which the atom has gone beneath the surface, or displaced or reacted with its atoms, and which is 0.10 eV lower in r²SCAN+rVV10. So any barriers are those of a metastable adatom, and the barrier to that structure, which wasn't calculated, may be lower.", "In r²SCAN+rVV10 a path between sites that is lower than the hop leads down into a rearranged structure, on the corrected potential. It wasn't counted as a hop, so the atom may well sink or react before it hops, and no rates are given.", "At the saddle of the hop in the easiest direction one Ge–H bond has gone from 1.54 to 2.38 Å, with that H 1.60 Å from the adatom. So that barrier is of a move that breaks or stretches such a bond, and only the corrected potential says that it's remade afterwards.", "At the saddle of the hop in another direction one Ge–H bond has gone from 1.54 to 2.53 Å, with that H 1.62 Å from the adatom. So that barrier is of a move that breaks or stretches such a bond, and only the corrected potential says that it's remade afterwards.", "For the saddle of the hop in the easiest direction, the program warned in HSE06+D3(BJ) of changed filling.", "For the saddle of the hop in the easiest direction, the program warned in HSE06+D3(BJ) that D3's coefficients switch near this geometry, which affects the adsorption energy.", "In r²SCAN+rVV10 and HSE06+D3(BJ) the spin differs between a site and its saddle. The barrier assumes that it changes freely, and a crossing of the two states elsewhere on the path could lie higher."]}, "run_times": ["r²SCAN+rVV10 relaxation of a clean slab (80 atoms): 104 s on 16 vCPUs (AMD EPYC).", "search for sites and paths on the learned potential PET-MAD-S v1.6.0 (81 atoms): 5,628 s on 8 vCPUs (AMD EPYC).", "r²SCAN+rVV10 single points that steer the search in the DFT code, 149 runs (81 atoms): 103 to 871 s each on 16 vCPUs (AMD EPYC, AMD EPYC 9755, AMD EPYC 9R45, Intel Xeon, Intel Xeon 6975P-C, Intel Xeon Platinum 8375C, Intel Xeon Platinum 8488C).", "search for sites and paths on the learned potential PET-MAD-S v1.6.0, corrected to the DFT points so far, 22 runs (81 atoms): 2,859 to 14,163 s each on 16 vCPUs (AMD EPYC, Intel Xeon).", "r²SCAN+rVV10 points that settle a minimum, and its search for lower states, in the DFT code, 13 runs (81 atoms): 536 to 1,314 s each on 16 vCPUs (AMD EPYC, Intel Xeon, Intel Xeon Platinum 8488C).", "r²SCAN+rVV10 points that settle a saddle, and its search for lower states, in the DFT code, 44 runs (81 atoms): 327 to 11,750 s each on 16 vCPUs (AMD EPYC, AMD EPYC 9755, AMD EPYC 9R45, Intel Xeon, Intel Xeon 6975P-C, Intel Xeon Platinum 8259CL, Intel Xeon Platinum 8488C).", "search for sites between the caps, on the learned potential PET-MAD-S v1.6.0 (81 atoms): 105 s on 16 vCPUs (Intel Xeon).", "search for sites between the caps, on the learned potential PET-OMat-S v1.0.0 (81 atoms): 118 s on 16 vCPUs (Intel Xeon).", "r²SCAN+rVV10 single points that steer the search in the DFT code, 59 runs (81 atoms): 12 to 32 s each on one H100.", "r²SCAN+rVV10 points that settle a saddle, and its search for lower states, in the DFT code, 20 runs (81 atoms): 38 to 152 s each on one H100.", "r²SCAN+rVV10 points that settle a minimum, and its search for lower states, in the DFT code, 7 runs (81 atoms): 60 to 107 s each on one H100.", "r²SCAN+rVV10 single point of a clean slab, with the search for lower states, in the DFT code (80 atoms): 138 s on 16 vCPUs (AMD EPYC).", "r²SCAN+rVV10 states of a free atom in the DFT code (1 atoms): 43 s on 8 vCPUs (AMD EPYC).", "r²SCAN+rVV10 single point of a clean slab, for its band edges, in the DFT code (80 atoms): 9 s on one H200.", "rev-vdW-DF2 relaxation of a clean slab, 2 runs (80 atoms): 44 to 374 s each on 16 vCPUs (AMD EPYC 9755, Intel Xeon 6975P-C).", "rev-vdW-DF2 points that settle a minimum, and its search for lower states, in the DFT code, 2 runs (81 atoms): 34 to 41 s each on one H100.", "PBEsol relaxation of a clean slab, 2 runs (80 atoms): 28 to 129 s each on 16 vCPUs (Intel Xeon).", "PBEsol points that settle a minimum, and its search for lower states, in the DFT code, 2 runs (81 atoms): 47 s each on one H100.", "rev-vdW-DF2 single point of a clean slab, with the search for lower states, in the DFT code (80 atoms): 160 s on 16 vCPUs (AMD EPYC).", "rev-vdW-DF2 states of a free atom in the DFT code (1 atoms): 30 s on 8 vCPUs (AMD EPYC).", "rev-vdW-DF2 points that settle a saddle, and its search for lower states, in the DFT code, 5 runs (81 atoms): 35 to 95 s each on one H100.", "PBEsol single point of a clean slab, with the search for lower states, in the DFT code (80 atoms): 98 s on 16 vCPUs (Intel Xeon).", "PBEsol states of a free atom in the DFT code (1 atoms): 14 s on 8 vCPUs (AMD EPYC).", "PBEsol points that settle a saddle, and its search for lower states, in the DFT code, 5 runs (81 atoms): 41 to 83 s each on one H100.", "HSE06+D3(BJ) single point of a clean slab, with the search for lower states, in the DFT code (80 atoms): 1,901 s on 32 vCPUs (AMD EPYC 9755).", "HSE06+D3(BJ) states of a free atom in the DFT code (1 atoms): 48 s on 8 vCPUs (AMD EPYC).", "HSE06+D3(BJ) single point of a clean slab, for its band edges, in the DFT code (80 atoms): 112 s on 32 vCPUs (AMD EPYC 9755).", "HSE06+D3(BJ) single points, with the search for lower states, in the DFT code, 2 runs (81 atoms): 79 to 214 s each on one H100."]}